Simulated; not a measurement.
{"formula": "LiInO2", "space_group": "I4_1/amd", "property": "Seebeck coefficient against doping and temperature", "of": {"carriers": "electrons"}, "method": {"name": "Boltzmann equation at a constant relaxation time, on HSE06's bands with spin–orbit coupling, as our own script fitted them to its levels and r²SCAN's", "program": "The DFT code and BoltzTraP2 26.3.1", "known_error": "In our only tests with gaps over 1 eV in r²SCAN, on three oxides and TiCoSb, whose gaps reach 2.2 eV, it fell short of all 14 measured coefficients, typically by a third."}, "notes": ["BoltzTraP2 interpolated the bands from 315 k-points that symmetry leaves distinct, and misses further points near the edges by about 2 meV.", "Each mass is that of one parabolic band with as many electrons and the same conductivity or Seebeck coefficient.", "The values without an axis are for grains of all orientations side by side.", "While one sign of carrier conducts, the coefficient depends on how the relaxation time changes with energy, and not on its length. The second set of values has scattering in proportion to the density of states, which in doped crystals missed measurements by more, nearly always falling short, and sometimes had the wrong sign.", "The highest power factor is sought among the dopings of 10¹⁷ to 10²¹ per cm³ that give the coefficient the carriers' own sign, and leave the Fermi level within 0.5 eV of the gap.", "Doping only moves the Fermi level in the static crystal's bands, which is crude at 10²¹ per cm³. Phonon drag and polarons are left out, and whether the crystal can be so doped or so heated isn't calculated.", "The remaining notes are on the crystal's structure and ground state.", "The gap in r²SCAN is typically 20 to 30% too narrow, by our tests."], "caution": "Some of these results are doubtful; see the notes after them.", "values": {"net_doping_per_cm3": [1e+18, 1e+19, 1e+20, 1e+21], "seebeck_coefficient_microvolt_per_K": {"300 K": [-341, -158, -44, null], "600 K": [-431, -238, -84, null], "900 K": [-485, -290, -119, null]}, "seebeck_coefficient_with_scattering_by_density_of_states_microvolt_per_K": {"300 K": [-292, -120, -26, null], "600 K": [-382, -193, -54, null], "900 K": [-434, -241, -81, null]}, "seebeck_coefficient_by_axis_microvolt_per_K": {"a": {"300 K": [-341, -158, -44, null], "600 K": [-432, -239, -85, null], "900 K": [-486, -291, -120, null]}, "c": {"300 K": [-340, -157, -43, null], "600 K": [-429, -237, -82, null], "900 K": [-482, -287, -117, null]}}, "conductivity_over_relaxation_time_1e18_per_ohm_m_s": {"300 K": [0.091, 0.9, 8.4, null], "600 K": [0.088, 0.88, 8.3, null], "900 K": [0.086, 0.86, 8.2, null]}, "conductivity_over_relaxation_time_by_axis_1e18_per_ohm_m_s": {"a": {"300 K": [0.091, 0.9, 8.5, null], "600 K": [0.089, 0.88, 8.4, null], "900 K": [0.087, 0.86, 8.3, null]}, "c": {"300 K": [0.091, 0.9, 8.1, null], "600 K": [0.088, 0.87, 8.0, null], "900 K": [0.085, 0.84, 7.9, null]}}, "fermi_level_above_the_conduction_band_bottom_eV": {"300 K": [-0.04, 0.04, 0.24, null], "600 K": [-0.13, 0.0, 0.23, null], "900 K": [-0.24, -0.05, 0.22, null]}, "conductivity_mass_in_electron_masses": {"300 K": [0.31, 0.31, 0.34, null], "600 K": [0.32, 0.32, 0.34, null], "900 K": [0.33, 0.33, 0.35, null]}, "seebeck_mass_in_electron_masses": {"300 K": [0.3, 0.31, 0.32, null], "600 K": [0.31, 0.31, 0.32, null], "900 K": [0.31, 0.31, 0.32, null]}, "highest_power_factor_over_relaxation_time_1e10_W_per_m_K2_s": {"300 K": 2.3, "600 K": 6.4, "900 K": 12}, "doping_at_that_power_factor_per_cm3": {"300 K": 2e+19, "600 K": 4e+19, "900 K": 8e+19}, "seebeck_coefficient_at_that_power_factor_microvolt_per_K": {"300 K": -130, "600 K": -132, "900 K": -131}, "gap_of_these_bands_eV": 3.39}, "structure": {"origin_choice": 2, "cell": {"a": 4.325, "c": 9.319}, "sites": [["Li", "4a", 0, 0.75, 0.125], ["In", "4b", 0, 0.25, 0.375], ["O", "8e", 0, 0.25, 0.141]], "relaxed_in": "r²SCAN", "starting_structure": "a calculated one from the Materials Project"}, "ground_state": {"method": "r²SCAN", "program": "dft", "energy_above_hull_meV_per_atom": 0, "magnetic_order": "none"}, "notes_on_the_results": {"notes": ["The bands are r²SCAN's, corrected by a fit to HSE06's own levels at 60 k-points. Near the edges the fit misses a point that is left out of it by about 3 meV, on average.", "The bands have a gap of 3.39 eV, against a gap of 2.55 eV in r²SCAN with spin–orbit coupling.", "Within 0.3 eV of their bottom, the conduction bands have minima at Γ (one valley).", "A null Seebeck coefficient at one doping is where the Fermi level would lie over 0.5 eV beyond the gap, which wasn't calculated."]}, "run_times": {"this_property": ["r²SCAN+SOC single point with band energies, 3 runs (8 atoms, 128 k-points): from 7 s (bands at 50 k-points) to 56 s (bands at 175 k-points) on 16 vCPUs (Intel Xeon), summing to 73 s.", "r²SCAN+SOC single point with band energies, 4 runs (8 atoms, 128 k-points): from 8 s (bands at 14 k-points) to 18 s (bands at 12 k-points) on 4 vCPUs (Intel Xeon), summing to 52 s.", "Gaussian-process model of a hybrid's correction to the bands, 3 runs: 3 s each on 4 vCPUs (Intel Xeon), summing to 9 s.", "HSE06+SOC single point with band energies, 2 runs (8 atoms, 75 k-points, light settings): 64 s (bands at 28 k-points) and 99 s (bands at 20 k-points) on 16 vCPUs (Intel Xeon).", "BoltzTraP2, band interpolation and Boltzmann transport (8 atoms, 7 bands, 315 irreducible k-points): 24 s on 4 vCPUs (Intel Xeon).", "BoltzTraP2, band interpolation and search for valleys (8 atoms, 7 bands, 315 irreducible k-points): 23 s on 4 vCPUs (Intel Xeon).", "Together these used 70 vCPU-minutes."]}}